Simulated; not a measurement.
{"formula": "Li3Sc(BO3)2", "space_group": "P2_1/c", "property": "Seebeck coefficient against doping and temperature", "of": {"carriers": "electrons"}, "method": {"name": "Boltzmann equation at a constant relaxation time, on HSE06's bands with spin–orbit coupling, as our own script fitted them to its levels and r²SCAN's", "program": "The DFT code and BoltzTraP2 26.3.1", "known_error": "In our only tests with gaps over 1 eV in r²SCAN, on three oxides and TiCoSb, whose gaps reach 2.2 eV, it fell short of all 14 measured coefficients, typically by a third. Our checks add no k-points between the lines that a note describes, so a value can occasionally be off by several times what they show, above all where many bands cross near an edge, as in a supercell."}, "notes": ["Each mass is that of one parabolic band with as many electrons and the same conductivity or Seebeck coefficient.", "The values without an axis are for grains of all orientations side by side. In so low a symmetry the axes are the conductivity's principal ones, which are found anew at each doping and temperature.", "While one sign of carrier conducts, the coefficient depends on how the relaxation time changes with energy, and not on its length. The second set of values has scattering in proportion to the density of states, which in doped crystals missed measurements by more, nearly always falling short, and sometimes had the wrong sign.", "Doping only moves the Fermi level in the static crystal's bands, which is crude at 10²¹ per cm³. Phonon drag and polarons are left out, and whether the crystal can be so doped or so heated isn't calculated.", "The remaining notes are on the crystal's structure and ground state.", "The gap in r²SCAN is typically 20 to 30% too narrow, by our tests."], "caution": "Some of these results are doubtful; see the notes after them.", "structure": {"cell": {"a": 4.764, "b": 5.928, "c": 9.383, "beta": 119.84}, "sites": [["Li", "2a", 0, 0, 0], ["Li", "4e", 0.3128, 0.2509, 0.2965], ["Sc", "2c", 0, 0, 0.5], ["B", "4e", 0.3908, 0.6931, 0.3757], ["O", "4e", 0.1224, 0.7357, 0.3898], ["O", "4e", 0.3072, 0.2477, 0.4966], ["O", "4e", 0.3709, 0.5832, 0.2412]], "relaxed_in": "r²SCAN", "starting_structure": "a measured one from the Crystallography Open Database"}, "values": {"net_doping_per_cm3": [1e+18, 1e+19, 1e+20, 1e+21], "seebeck_coefficient_microvolt_per_K": {"300 K": [-602, -406, -224, -89], "600 K": [-722, -524, -330, -153], "900 K": [-780, -582, -385, -195]}, "seebeck_coefficient_with_scattering_by_density_of_states_microvolt_per_K": {"300 K": [-504, -308, -128, -21], "600 K": [-625, -427, -234, -69], "900 K": [-697, -498, -302, -117]}, "seebeck_coefficient_by_axis_microvolt_per_K": {"best conducting": {"300 K": [-620, -423, -241, -100], "600 K": [-733, -535, -339, -156], "900 K": [-782, -584, -386, -193]}, "second": {"300 K": [-594, -398, -217, -88], "600 K": [-720, -522, -328, -155], "900 K": [-781, -583, -386, -197]}, "third": {"300 K": [-575, -378, -193, -39], "600 K": [-690, -492, -298, -136], "900 K": [-772, -574, -378, -198]}}, "conductivity_over_relaxation_time_1e18_per_ohm_m_s": {"300 K": [0.015, 0.15, 1.4, 10], "600 K": [0.01, 0.1, 0.97, 7.9], "900 K": [0.0066, 0.066, 0.65, 5.7]}, "conductivity_over_relaxation_time_by_axis_1e18_per_ohm_m_s": {"best conducting": {"300 K": [0.021, 0.21, 2.1, 18], "600 K": [0.016, 0.16, 1.6, 13], "900 K": [0.011, 0.11, 1.1, 9.4]}, "second": {"300 K": [0.015, 0.15, 1.4, 9.6], "600 K": [0.0096, 0.096, 0.93, 7.5], "900 K": [0.0064, 0.063, 0.62, 5.4]}, "third": {"300 K": [0.009, 0.089, 0.8, 3.8], "600 K": [0.0045, 0.045, 0.42, 2.9], "900 K": [0.0027, 0.027, 0.26, 2.2]}}, "fermi_level_above_the_conduction_band_bottom_eV": {"300 K": [-0.11, -0.05, 0.02, 0.12], "600 K": [-0.3, -0.18, -0.06, 0.08], "900 K": [-0.53, -0.35, -0.17, 0.02]}, "conductivity_mass_in_electron_masses": {"300 K": [1.9, 1.9, 2.0, 2.7], "600 K": [2.8, 2.8, 2.9, 3.6], "900 K": [4.2, 4.2, 4.3, 5.0]}, "seebeck_mass_in_electron_masses": {"300 K": [2.3, 2.4, 2.5, 3.1], "600 K": [2.9, 3.0, 3.0, 3.1], "900 K": [3.1, 3.1, 3.1, 3.1]}, "highest_power_factor_over_relaxation_time_1e10_W_per_m_K2_s": {"300 K": 9.2, "600 K": 19, "900 K": 21}, "doping_at_that_power_factor_per_cm3": {"300 K": 4e+20, "600 K": 8e+20, "900 K": 1e+21}, "seebeck_coefficient_at_that_power_factor_microvolt_per_K": {"300 K": -132, "600 K": -167, "900 K": -195}, "gap_of_these_bands_eV": 6.7}, "ground_state": {"method": "r²SCAN", "program": "dft", "energy_above_hull_meV_per_atom": 0, "magnetic_order": "none"}, "notes_on_the_results": {"notes": ["The bands are r²SCAN's, corrected by a fit to HSE06's own levels at 38 k-points. Near the edges the fit misses a point that is left out of it by about 4 meV, on average.", "The bands have a gap of 6.70 eV, against a gap of 5.28 eV in r²SCAN with spin–orbit coupling.", "Within 0.3 eV of their bottom, the conduction bands have minima at Γ (one valley), at the zone-boundary point k = (0.5, 0, 0) (one valley, 0.04 eV higher), at Γ (one valley, 0.17 eV higher), at the zone-boundary point k = (0, 0.5, 0.5) (one valley, 0.23 eV higher) and further off at other points. Here k is in the reciprocal axes of the conventional cell. Valleys with a barrier of under 15 meV between them count as one. Where two bands cross, the interpolation can make the crossing look like a valley.", "The sums count the calculated bands' states within 1.2 eV of the band edges, with BoltzTraP2's limit on the Fermi function's argument (fd._FD_XMAX) set to 60. For the second set, our script finds the mean squared velocity at each energy in bins of 0.005 meV, on up to eight randomly shifted k-meshes.", "BoltzTraP2 interpolated the bands from 562 k-points that symmetry leaves distinct, and misses further points near the edges by about 1 meV. The crystal's lattice planes lie up to 8.1 Å apart, so each k-point near a band edge was put on a line of 12 across the zone, at right angles to those planes. As a check, the sums were repeated with lines of half as many, and with a Fourier series that is smoother from one line to the next, each time with other random shifts. That changes the given tables of Seebeck coefficients and conductivities by 2% or less, with a coefficient's size taken as at least 86 μV/K and at most 500.", "The highest power factor is sought among the dopings of 10¹⁷ to 10²¹ per cm³ that give the coefficient the carriers' own sign, and leave the Fermi level within 0.5 eV of the gap. At 900 K it is still rising at one of those limits."]}, "run_times": {"this_property": ["r²SCAN+SOC single point with band energies, 5 runs (24 atoms, 40 k-points): from 14 s (bands at 8 k-points) to 49 s (bands at 74 k-points) on 16 vCPUs (Intel Xeon), summing to 2.9 min.", "Gaussian-process model of a hybrid's correction to the bands, 3 runs: 2 s each on 4 vCPUs (AMD EPYC), summing to 6 s.", "HSE06+SOC single point with band energies, 2 runs (24 atoms, 18 k-points, light settings): 2.0 min (bands at 12 k-points) and 3.4 min (bands at 18 k-points) on 16 vCPUs (Intel Xeon).", "r²SCAN+SOC single point with band energies, 4 runs (24 atoms, 40 k-points): from 45 s to 3.5 min (both of those: bands at 96 k-points) on 16 vCPUs (Intel Xeon), summing to 7.0 min.", "BoltzTraP2, band interpolation and Boltzmann transport, 3 runs (24 atoms, 19 bands): from 30 s (286 irreducible k-points) to 40 s (562 irreducible k-points) on 4 vCPUs (AMD EPYC), summing to 1.7 min.", "BoltzTraP2, band interpolation and search for valleys (24 atoms, 19 bands, 183 irreducible k-points): 2 s on 4 vCPUs (AMD EPYC).", "Together these used 4.2 vCPU-hours."]}}